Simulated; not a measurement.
{"formula": "Fe5Pt4Au", "space_group": "P4/mmm", "property": "magnetocrystalline anisotropy and orbital moments", "method": {"name": "r²SCAN with spin–orbit coupling, in the projected form, by second variation, summed by tetrahedra", "program": "dft", "known_error": "On 20 ferromagnetic metals in our tests, given their measured structures and orders, it had the measured easy direction for 16 and the anisotropy constant within a factor of two for 10, but another order can reverse its sign. r²SCAN has no unique form for spins that can tilt. On 60 random magnets with small cells, in the DFT code but with smearing, older PAW data and coarser k-meshes, the spin–orbit part in its multicollinear form, which we trust less, differed from the projected form's by a median of 21%, and had the other sign for 6. In the projected form, second variation came within 10% of self-consistent runs for 56 of the 58 of those that had both."}, "notes": ["These values belong to the calculated collinear order, which may well not be the real one, and another order would have others.", "The anisotropy field is 2K/M, the magnetic hardness is √(K/μ₀M²), and the bound on the energy product is for a coercivity as large as that field.", "With so heavy an element, second variation can be a third off a self-consistent result.", "The anisotropy is for 0 K, and includes the dipolar energy. We haven't tested the orbital moments against measurements.", "An element's sites are numbered as they come in the structure.", "The remaining notes are on the crystal's structure and ground state.", "r²SCAN puts the magnetic metals Cr, Fe and Co too low in energy beside many of their compounds, so one that has been made can seem unstable, most of all where that element is among its competing phases.", "r²SCAN can give a metal moments that are too large, or that the real one lacks, and can choose the wrong order."], "caution": "The crystal's structure or ground state is in some doubt; see the notes after the results.", "structure": {"cell": {"a": 2.736, "c": 18.845}, "sites": [["Fe", "1a", 0, 0, 0], ["Fe", "2g", 0, 0, 0.1973], ["Fe", "2g", 0, 0, 0.3937], ["Pt", "2h", 0.5, 0.5, 0.0986], ["Pt", "2h", 0.5, 0.5, 0.296], ["Au", "1d", 0.5, 0.5, 0.5]], "relaxed_in": "r²SCAN", "starting_structure": "a calculated one from the Alexandria database"}, "values": {"anisotropy_constant_MJ_per_m3": 6.88, "anisotropy_energy_meV_per_magnetic_atom": 1.2, "easy_axis": "c", "direction_is_clear_of_the_k_point_error": true, "anisotropy_field_T": 12, "magnetic_hardness_parameter": 2.04, "bound_on_the_energy_product_kJ_per_m3": 412, "spin_magnetisation_T": 1.44, "orbital_moments_μB": {"spins along c": {"Fe1": 0.067, "Fe2": 0.067, "Fe3": 0.063, "Pt1": 0.075, "Pt2": 0.074, "Au": 0.025}, "spins along a": {"Fe1": 0.07, "Fe2": 0.072, "Fe3": 0.054, "Pt1": 0.082, "Pt2": 0.085, "Au": 0.04}}}, "ground_state": {"method": "r²SCAN", "program": "dft", "energy_above_hull_meV_per_atom": 28, "magnetic_order": "ferromagnetic", "kind_of_order_is_decided_in_this_method": false}, "notes_on_the_results": {"notes": ["Spin–orbit coupling is added to the collinear state by second variation. In r²SCAN the spin moments within atomic spheres are Fe1 3.30, Fe2 3.30, Fe3 3.25, Pt1 0.40, Pt2 0.41, Au 0.06 μB. The magnetic atoms are taken to be those of Fe1, Fe2 and Fe3.", "The easy axis is c. Spins at right angles to it, along a, cost 1.21 meV per magnetic atom more, so K = 6.88 MJ/m³, to within about 0.11 from the k-points and how they are summed.", "In meV per magnetic atom, the energy along a less that along c is made of +1.25 from spin–orbit coupling in second variation with smearing, +0.01 from removing the smearing and −0.05 from the dipolar fields between the atoms (without a sample's shape). Half the change in each element's spin–orbit energy is Fe −0.22, Pt +1.53, Au −0.20. That splits what two elements cause together equally between them, and would add up to the first part if second order were exact.", "Orbital moments are means over a site's atoms, projected on orthogonalised (Löwdin) atomic orbitals, in second variation, and positive where parallel to the atom's spin.", "The dipolar part is summed over the spin density of the run without spin–orbit coupling. It leaves out each atom's field on itself, taking an atom to be all the points that lie nearest to it. With touching spheres as the atoms, it would be −0.04 meV per magnetic atom, in place of −0.05.", "In its projected form, r²SCAN sees the spin density only along the direction that is being tested, so a tilt of the spins away from that direction has no exchange field.", "The finest k-mesh has 8,748 points. The directions' energies are summed on it by tetrahedra, which have no smearing but converge more slowly with the k-mesh. The density, the spin and orbital moments and the elements' shares have a Gaussian smearing of 0.1 eV. The PAW data and the cutoff, of 627 eV, are the defaults of the DFT code.", "The remaining notes are on the crystal's structure and ground state.", "The magnetic order is undecided, since the lowest states are too close to rank with confidence."]}, "run_times": {"this_property": ["r²SCAN single point (10 atoms, 324 k-points, spin-polarised): 17 s on 8 vCPUs (Intel Xeon).", "NumPy and SciPy, dipolar sum over the spin density: 4 s on 8 vCPUs (Intel Xeon).", "r²SCAN single point with force-theorem magnetic anisotropy, continued from the converged state, 3 runs (10 atoms, 324 k-points, spin-polarised): from 56 s to 5.5 min (8,748-point k-mesh for the non-self-consistent bands) on 8 vCPUs (Intel Xeon), summing to 9.2 min.", "Together these used 76 vCPU-minutes."]}}